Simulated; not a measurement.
{"material": "amorphous Ge₂₄Se₆₀S₁₆", "family": "selector and phase-change alloys", "design": {"base": "Se", "second": "Ge", "second_percent": 24, "third": "S", "third_percent": 16, "fourth": null, "fourth_percent": 0}, "nominal_atomic_percent": {"Ge": 24.0, "S": 16.0, "Se": 60.0}, "method": "A learned potential (a NEP) cooled 6 melts of about 100 atoms (starting temperature 1200 K) at 0.7 K/ps, under 0.3 GPa, and another, PET-MAD, annealed them. r²SCAN+rVV10 then relaxed each glass's atoms and volume at 0 K. The melts were cooled under a load, which was chosen to bring six trial glasses near their measured densities. So fast a quench leaves more disorder than a real glass has, and the composition may really crystallise or unmix. VASP then calculated the cells in r²SCAN+rVV10 at one k-point, without spin. A cell counts as relaxed if no force is over 0.15 eV/Å. A learned potential proposes how the ions follow a strain or a field, and directions in which it slides are pinned. That can leave one cell's modulus a fifth too high. The moduli are Voigt's averages, an upper bound. Neighbours are counted within 0.4 Å of the sum of their covalent radii but not across four-membered rings, and their means are over the atoms. The mean bond length averages each kind of bond's median. The formation energy is from the elements' crystals and molecules, whose runs had their own cutoff and k-meshes, with no correction. The electrons' responses are plain r²SCAN's. The spectrum is of independent electrons on a finer mesh, with the empty bands raised by HSE06's shift. Tauc's line is fitted where α is 100,000 to 400,000 per cm. The index is at 1550 nm, from that spectrum alone. The index leaves out the defects' absorption, below the Tauc gap or under 0.25 eV in r²SCAN. A nearly gapless cell's index can be a fifth from the others'.", "check_against_measurements": {"summary": "Against measurements on chalcogenide films and glasses, this method's mean error, and its root-mean-square error in a change, were: density 3% low and 4% (32 cases, and 1 with no value); Young's modulus 14% low and 20% (32 cases); index 7% high and 11% (18 cases); dielectric constant κ 4% high and 24% (8 cases, and 2 with no value); Tauc gap 22% low and 29% (27 cases). Over amorphous materials of all sorts, they were 1% high and 2% for 50 bond lengths, and 1% high and 13% for 53 coordination numbers. Between like materials the Tauc gap did no better than predicting no change. There were too few cases to judge dielectric constant κ. No formation energy or thermal conductivity was compared.", "properties": {"density": {"bar": "met", "least_change_taken_as_resolved": "10%"}, "Young's modulus": {"bar": "missed, with an error in a change of 20%, against a bar of 13% and 44% for predicting no change", "least_change_taken_as_resolved": "22%"}, "refractive index": {"bar": "missed, with an error in a change of 11%, against a bar of 3.5% and 22% for predicting no change", "least_change_taken_as_resolved": "13%"}, "mean bond length": {"bar": "missed, with an error in a change of 2.7% among films, against a bar of 2% and 22% for predicting no change", "least_change_taken_as_resolved": "4%"}, "mean coordination number": {"bar": "missed, with an error in a change of 13% (15% among films), against a bar of 10% and 69% for predicting no change", "least_change_taken_as_resolved": "17%"}}, "failed": {"Tauc gap, between like materials": "an error in a change of 29%, against a bar of 9% and 24% for predicting no change"}}, "remarks": ["Tauc's line is fitted to the cells' mean r²SCAN spectrum of independent electrons, raised by that much, where α is 100,000 to 400,000 cm⁻¹."], "density_g_per_cm3": {"mean": 3.8, "standard_error": 0.036, "cells": 6}, "youngs_modulus_gpa": {"mean": 13.296, "standard_error": 0.854, "cells": 6}, "refractive_index": {"mean": 2.347, "standard_error": 0.016, "cells": 4}, "static_dielectric_constant": {"mean": 7.172, "standard_error": 0.15, "cells": 3}, "tauc_gap_ev": {"mean": 1.961, "standard_error": 0.042, "cells": 4}, "mean_coordination": {"mean": 2.48, "standard_error": 0.0, "cells": 6}, "mean_bond_length_angstrom": {"mean": 2.338, "standard_error": 0.001, "cells": 6}, "formation_energy_ev_per_atom": {"mean": -0.15, "standard_error": 0.004, "cells": 6}, "reuss_lower_bound_on_youngs_modulus_gpa": 9.836, "neighbours": {"Ge": {"S": {"number": 1.069, "median_distance_angstrom": 2.242}, "Se": {"number": 2.924, "median_distance_angstrom": 2.381}}, "S": {"Ge": {"number": 1.604, "median_distance_angstrom": 2.242}, "S": {"number": 0.062, "median_distance_angstrom": 2.027}, "Se": {"number": 0.333, "median_distance_angstrom": 2.212}}, "Se": {"Ge": {"number": 1.169, "median_distance_angstrom": 2.381}, "S": {"number": 0.089, "median_distance_angstrom": 2.212}, "Se": {"number": 0.744, "median_distance_angstrom": 2.352}}}, "spectrum": {"note": "Near and below the gap it includes the defect states that so fast a quench leaves.", "photon_energy_ev": [1.0, 1.5, 2.0, 2.5, 3.0, 3.5, 4.0, 4.5, 5.0], "epsilon_2": [0.0, 0.0, 0.025, 0.946, 3.1, 4.756, 5.52, 5.042, 5.043]}, "notes_on_the_results": {"remarks": ["Cell 2 gave no response to a field. Its Born charges missed their sum rule by over 0.1 e an atom, as a stalled run's can, and it is left out.", "HSE06's highest filled and lowest empty levels at Γ, which may be a defect's, lie 2.12, 2.19, 2.03, 2.23 eV apart in the cells. It puts the six levels on each side of the gap 0.67 eV further apart, on average, than r²SCAN does.", "The cells' own indices are 2.337, 2.311, 2.385, 2.353, and those cells' mean density is 3.835 g/cm³."]}, "run_times": ["melt and quench on a learned NEP in LAMMPS, and an anneal on PET-MAD-S 1.6, 6 runs (100 atoms): 1,118 to 1,384 s each on 4 vCPUs (AMD EPYC).", "r²SCAN+rVV10 relaxation in VASP, 6 runs (100 atoms): 465 to 2,096 s each on 16 vCPUs (AMD EPYC).", "r²SCAN response to a field in VASP, 4 runs (100 atoms): 1,029 to 2,728 s each on 16 vCPUs (AMD EPYC, Intel Xeon).", "r²SCAN+rVV10 force constants in VASP, 3 runs (100 atoms): 573 to 852 s each on 16 vCPUs (AMD EPYC).", "r²SCAN+rVV10 elastic constants in VASP, 6 runs (100 atoms): 1,197 to 1,751 s each on 16 vCPUs (AMD EPYC).", "HSE06 levels in VASP, 4 runs (100 atoms): 177 to 273 s each on 16 vCPUs (AMD EPYC).", "r²SCAN optical spectrum in VASP, 4 runs (100 atoms): 732 to 993 s each on 16 vCPUs (AMD EPYC)."]}